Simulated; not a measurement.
{"material": "amorphous SiO₂/largely crystalline HfO₂ with an oxide layer of 75% Al and 25% Li", "family": "dipole layers between amorphous silica and largely crystalline hafnia", "design": {"dopant": "Al", "codopant": "Li", "share": 25}, "added_cations_1e14_per_cm2": {"Al": 5.44, "Li": 1.81}, "method": "Learned potentials made this structure. NEP89 quenched the two films, and PET-MAD relaxed them, and then, with every mass set to 25 u, melted the middle of the stack at 5000 K, held it at 3200 K for 4.5 ps, cooled it to 1400 K in 9 ps and then to 100 K, and relaxed it. r²SCAN at 500 eV (PAW, Γ point, dipole correction) then relaxed it for up to 12 steps, towards 0.12 eV/Å. Atoms tagged 0 stayed where the potentials put them, and those tagged 2 moved as one body. The undoped stacks' and crystalline oxides' values were calculated beforehand in the DFT code, with the same PAW files. A threshold shift is the vacuum step of a blank, which is the same stack with a layer of HfO₂, less this stack's.", "check_against_measurements": "This method missed its check: for six elements, differences between mean shifts were 0.32 V off, where 0.25 was allowed and predicting no change gives 0.44. That supports a large change's direction, and not its size. The other quantities are unchecked. Measured with Al alone, in other stacks: +40 mV for each 10¹⁴/cm² (Suarez-Segovia et al., IEEE Electron Device Letters), and +0.12 V for 0.56 nm of its oxide (Zheng et al., IEEE Transactions on Electron Devices, 2022). No measured shift was compared for Li.", "limits": "There is no silicon channel, gate metal or fixed charge, and the layer was put at the interface by hand. The potentials have no explicit long-range electrostatics. PET-MAD's energies favour large dipoles more than r²SCAN's do, so it probably exaggerates differences between layers. The slab's free faces can set its gap. The melt's height is fixed by an assumed volume for each oxide, which the added thickness mostly repeats.", "note": "This is one small glass. Its step scatters from glass to glass by 0.6 to 1.2 V, depending on the layer, so only the mean of many is a prediction. A state's shares are as the DFT code divides it among the atoms, and another division would give other shares.", "zero_of_the_shifts": "The blank only adds HfO₂ to HfO₂, which should shift nothing, yet its vacuum step lies 0.26 ± 0.05 V from that of the stack with no layer, for an unknown cause. So the zero of these shifts is unsure by about that much, and those from the blank were mostly more negative than the measured ones.", "threshold_shift_of_all_cells_V": {"mean": -0.305, "standard_error": 0.081, "cells": 128, "mean_from_the_stack_with_no_layer": -0.041}, "r2SCAN": {"vacuum_step_hafnia_less_silica_eV": -1.165, "slab_gap_eV": 3.733, "highest_filled_state_shares": {"O": 0.95, "Si": 0.01, "Hf": 0.02, "Li": 0.0, "Al": 0.01}, "lowest_empty_state_shares": {"O": 0.38, "Si": 0.0, "Hf": 0.62, "Li": 0.0, "Al": 0.0}, "threshold_shift_V": -0.462, "largest_force_left_eV_per_angstrom": 0.091, "dopants": {"Al": {"effective_coordination_number": 3.93, "oxygen_bond_angstrom": 1.779, "share_of_its_oxygens_on_Si": 0.45, "share_of_its_oxygens_on_Hf": 0.5}, "Li": {"effective_coordination_number": 3.42, "oxygen_bond_angstrom": 2.01, "share_of_its_oxygens_on_Si": 0.71, "share_of_its_oxygens_on_Hf": 0.43}}, "Si_O_Si_bridges": 41, "oxygens_on_one_Si": 14, "O_O_bonds": 0}, "structure_from_the_learned_potentials": {"cell_angstrom": [10.5, 10.5, 28.0], "elements": "O O O Si O Si Si Si O O O O O O Si O Si Si O O O O O O Si O Si O O Si Si Si O Si O O O Si Si O O O O O O O O Si O O O Si O Si O O O O O O Si O Si O Si O Si O Si O Si O O O O O O O Hf O O O O O O Hf Hf Hf O Hf O Hf O O Hf O O O O O O O O O O Hf O O Hf O O O O Hf O Hf Hf O O O O Hf O Hf O O Hf O O O Hf Hf O O Hf Hf Hf Hf O Hf Hf O O Hf Li O O O O Al Li Al O Al Al O O O Al O O Al", "tags": "101000111111111001111000110001010101111100111011101011100000001001110000112112112122122211111222121211211222112211112222212112211111212222212221111111111111111111", "positions_angstrom": [[3.676, 7.746, 13.038], [4.009, 0.845, 5.615], [8.389, 5.561, 17.236], [4.506, 9.771, 5.73], [3.148, 3.468, 6.082], [2.521, 4.906, 6.679], [3.569, 5.187, 9.659], [8.282, 3.082, 8.812], [6.717, 7.92, 11.127], [9.883, 5.672, 10.489], [1.444, 2.964, 12.049], [5.27, 0.527, 12.884], [0.661, 7.888, 9.957], [3.784, 2.522, 13.4], [6.255, 1.27, 11.844], [4.399, 2.02, 7.975], [7.486, 9.611, 5.921], [5.214, 2.624, 9.24], [4.8, 1.494, 15.49], [3.195, 10.403, 14.232], [7.435, 0.114, 11.582], [7.993, 0.663, 5.78], [10.472, 0.589, 6.165], [8.596, 8.468, 5.507], [7.34, 9.35, 10.585], [7.232, 5.628, 10.09], [9.773, 7.464, 6.063], [3.448, 8.718, 5.019], [9.188, 4.302, 8.192], [4.599, 4.18, 17.733], [3.411, 1.947, 6.678], [8.486, 4.937, 10.912], [0.634, 7.739, 5.174], [4.235, 1.058, 14.006], [2.069, 1.305, 7.336], [10.019, 0.48, 15.483], [0.96, 6.788, 12.348], [0.121, 10.099, 14.246], [0.72, 6.49, 10.771], [6.659, 3.121, 8.611], [2.666, 6.396, 5.971], [0.243, 10.16, 8.56], [8.747, 8.974, 9.814], [4.226, 3.742, 9.928], [2.18, 5.686, 10.452], [9.349, 5.873, 5.99], [6.113, 9.817, 9.609], [0.468, 2.235, 13.211], [0.743, 0.633, 13.173], [8.902, 1.745, 8.058], [5.499, 1.613, 10.442], [9.834, 4.478, 6.704], [4.611, 6.166, 10.477], [2.462, 3.424, 13.262], [8.556, 3.37, 10.384], [1.863, 9.152, 6.859], [10.144, 7.732, 7.64], [6.03, 9.548, 5.148], [9.42, 3.087, 5.899], [0.948, 4.583, 6.853], [9.185, 1.55, 6.458], [3.348, 5.159, 8.036], [6.091, 6.774, 10.131], [7.209, 9.273, 7.484], [2.166, 7.961, 5.745], [6.736, 2.636, 12.479], [10.137, 8.701, 8.987], [8.284, 4.986, 12.494], [1.078, 0.036, 7.22], [4.611, 9.432, 7.328], [5.838, 8.989, 8.282], [5.655, 7.423, 8.671], [2.802, 10.18, 16.947], [5.689, 6.247, 14.282], [1.716, 4.278, 22.929], [3.134, 7.874, 18.44], [6.049, 6.642, 17.124], [4.155, 0.769, 22.979], [9.839, 0.783, 17.45], [8.37, 7.729, 18.794], [1.751, 2.531, 20.972], [6.207, 2.059, 17.371], [1.715, 0.778, 22.925], [6.968, 7.772, 22.93], [1.363, 2.997, 14.415], [5.593, 4.272, 21.456], [0.345, 4.275, 21.453], [8.261, 6.021, 22.553], [0.877, 4.284, 19.296], [7.381, 2.378, 18.91], [5.849, 7.725, 19.347], [1.88, 6.219, 18.825], [5.75, 4.31, 18.99], [4.158, 4.271, 22.98], [5.592, 0.77, 21.457], [9.406, 0.774, 22.981], [3.132, 0.676, 19.146], [1.753, 9.523, 20.971], [8.718, 2.58, 17.342], [9.409, 4.273, 22.979], [1.073, 8.881, 14.791], [0.716, 7.792, 19.391], [9.724, 2.526, 21.163], [3.71, 2.803, 17.949], [9.448, 2.554, 13.246], [8.259, 9.521, 22.555], [9.729, 9.526, 21.166], [4.476, 2.521, 21.166], [7.074, 9.487, 18.794], [5.278, 4.165, 16.254], [7.003, 6.023, 20.97], [9.727, 6.023, 21.16], [0.276, 9.353, 17.484], [7.142, 6.055, 18.839], [8.236, 9.578, 16.971], [9.84, 4.197, 17.843], [8.258, 2.523, 22.556], [4.478, 9.52, 21.163], [7.004, 9.517, 20.972], [6.968, 4.275, 22.926], [1.717, 7.772, 22.923], [4.526, 0.799, 17.597], [1.754, 6.02, 20.967], [9.581, 7.71, 17.189], [5.482, 9.487, 17.495], [4.478, 6.021, 21.163], [0.342, 0.776, 21.456], [5.85, 0.735, 19.362], [0.593, 0.762, 19.256], [8.445, 4.223, 19.308], [1.881, 9.511, 18.758], [1.942, 2.347, 18.913], [9.409, 7.771, 22.976], [8.404, 0.63, 18.995], [0.345, 7.772, 21.451], [5.596, 7.77, 21.456], [3.009, 6.02, 22.552], [3.008, 2.522, 22.554], [4.158, 7.77, 22.98], [7.806, 9.894, 14.955], [3.009, 9.519, 22.554], [7.001, 2.521, 20.973], [6.965, 0.772, 22.926], [7.143, 5.91, 15.508], [10.088, 7.57, 13.768], [7.393, 3.939, 14.924], [3.49, 5.32, 18.009], [6.24, 8.899, 14.504], [3.899, 7.976, 15.778], [4.907, 7.822, 14.245], [4.572, 4.793, 14.48], [7.999, 3.44, 13.314], [9.3, 9.356, 13.653], [2.675, 6.489, 12.602], [2.695, 9.266, 15.413], [8.694, 7.297, 15.411], [0.66, 2.52, 17.413], [7.34, 1.251, 14.969], [6.359, 2.552, 15.671], [0.428, 6.066, 17.382], [3.006, 4.941, 13.306], [4.686, 7.846, 17.447]]}, "structure_after_r2SCAN": {"cell_angstrom": [10.5, 10.5, 28.0], "elements": "O O O Si O Si Si Si O O O O O O Si O Si Si O O O O O O Si O Si O O Si Si Si O Si O O O Si Si O O O O O O O O Si O O O Si O Si O O O O O O Si O Si O Si O Si O Si O Si O O O O O O O Hf O O O O O O Hf Hf Hf O Hf O Hf O O Hf O O O O O O O O O O Hf O O Hf O O O O Hf O Hf Hf O O O O Hf O Hf O O Hf O O O Hf Hf O O Hf Hf Hf Hf O Hf Hf O O Hf Li O O O O Al Li Al O Al Al O O O Al O O Al", "tags": "101000111111111001111000110001010101111100111011101011100000001001110000112112112122122211111222121211211222112211112222212112211111212222212221111111111111111111", "positions_angstrom": [[3.849, 7.339, 12.936], [4.009, 0.845, 5.615], [8.648, 5.022, 17.1], [4.506, 9.771, 5.73], [3.148, 3.468, 6.082], [2.521, 4.906, 6.679], [3.599, 5.142, 9.645], [8.272, 3.082, 8.785], [6.722, 7.887, 11.122], [9.907, 5.615, 10.497], [1.659, 2.498, 11.951], [5.202, 0.354, 12.713], [0.686, 7.839, 9.949], [3.823, 2.316, 13.659], [6.27, 1.162, 11.817], [4.399, 2.02, 7.975], [7.486, 9.611, 5.921], [5.243, 2.616, 9.215], [5.047, 0.986, 15.426], [3.234, 10.121, 14.171], [7.489, 0.057, 11.572], [7.993, 0.663, 5.78], [10.472, 0.589, 6.165], [8.596, 8.468, 5.507], [7.365, 9.3, 10.576], [7.266, 5.608, 10.142], [9.773, 7.464, 6.063], [3.448, 8.718, 5.019], [9.188, 4.302, 8.192], [4.894, 3.622, 17.607], [3.411, 1.947, 6.678], [8.514, 4.876, 10.927], [0.634, 7.739, 5.174], [4.302, 0.756, 13.991], [2.069, 1.305, 7.336], [10.212, -0.04, 15.357], [1.006, 6.641, 12.344], [0.302, 9.617, 14.091], [0.744, 6.443, 10.762], [6.655, 3.16, 8.552], [2.666, 6.396, 5.971], [0.243, 10.16, 8.56], [8.766, 8.919, 9.807], [4.229, 3.69, 9.924], [2.222, 5.623, 10.478], [9.349, 5.873, 5.99], [6.131, 9.793, 9.618], [0.54, 1.792, 12.992], [0.816, 0.197, 12.996], [8.902, 1.745, 8.058], [5.616, 1.615, 10.398], [9.834, 4.478, 6.704], [4.655, 6.099, 10.435], [2.457, 3.094, 13.264], [8.529, 3.327, 10.364], [1.863, 9.152, 6.859], [10.144, 7.732, 7.64], [6.03, 9.548, 5.148], [9.42, 3.087, 5.899], [0.948, 4.583, 6.853], [9.185, 1.55, 6.458], [3.348, 5.159, 8.036], [6.111, 6.748, 10.118], [7.209, 9.273, 7.484], [2.166, 7.961, 5.745], [6.697, 2.484, 12.588], [10.163, 8.686, 8.991], [8.401, 4.781, 12.525], [1.078, 0.036, 7.22], [4.611, 9.432, 7.328], [5.838, 8.989, 8.282], [5.655, 7.423, 8.671], [3.069, 9.65, 16.845], [5.866, 5.692, 14.17], [2.051, 3.683, 22.809], [3.426, 7.3, 18.292], [6.293, 6.123, 16.995], [4.49, 0.174, 22.859], [10.14, 0.21, 17.342], [8.676, 7.162, 18.665], [2.086, 1.937, 20.852], [6.514, 1.491, 17.252], [2.05, 0.183, 22.806], [7.302, 7.178, 22.81], [1.245, 2.625, 14.28], [5.927, 3.678, 21.336], [0.679, 3.68, 21.334], [8.596, 5.426, 22.434], [1.178, 3.703, 19.157], [7.695, 1.797, 18.784], [6.185, 7.152, 19.255], [2.167, 5.634, 18.688], [6.053, 3.751, 18.848], [4.492, 3.676, 22.86], [5.927, 0.176, 21.337], [9.74, 0.179, 22.862], [3.444, 0.099, 19.051], [2.088, 8.928, 20.852], [9.016, 2.002, 17.22], [9.743, 3.678, 22.859], [1.287, 8.433, 14.639], [1.037, 7.209, 19.274], [10.059, 1.931, 21.044], [4.019, 2.246, 17.867], [9.532, 2.163, 12.81], [8.594, 8.926, 22.435], [10.064, 8.931, 21.046], [4.811, 1.926, 21.046], [7.367, 8.902, 18.669], [5.58, 3.608, 16.132], [7.337, 5.429, 20.85], [10.062, 5.429, 21.04], [0.555, 8.77, 17.358], [7.42, 5.505, 18.711], [8.483, 9.01, 16.843], [10.117, 3.634, 17.699], [8.593, 1.928, 22.436], [4.812, 8.925, 21.044], [7.338, 8.923, 20.853], [7.302, 3.68, 22.806], [2.052, 7.177, 22.803], [4.822, 0.24, 17.504], [2.088, 5.425, 20.847], [9.849, 7.141, 17.045], [5.748, 8.914, 17.385], [4.812, 5.426, 21.043], [0.676, 0.182, 21.336], [6.172, 0.155, 19.24], [0.908, 0.174, 19.138], [8.764, 3.654, 19.173], [2.179, 8.934, 18.636], [2.24, 1.767, 18.789], [9.744, 7.176, 22.856], [8.718, 0.046, 18.876], [0.679, 7.177, 21.331], [5.93, 7.176, 21.336], [3.343, 5.425, 22.432], [3.342, 1.928, 22.435], [4.492, 7.175, 22.86], [7.998, 9.382, 14.844], [3.344, 8.925, 22.434], [7.336, 1.927, 20.853], [7.299, 0.177, 22.806], [7.368, 5.392, 15.376], [10.089, 7.069, 13.667], [7.746, 3.441, 14.88], [3.782, 4.763, 17.854], [6.444, 8.38, 14.339], [4.115, 7.518, 15.61], [5.121, 7.284, 14.098], [4.77, 4.151, 14.234], [8.179, 3.13, 13.182], [9.468, 8.874, 13.51], [2.701, 6.193, 12.542], [2.908, 8.828, 15.262], [8.926, 6.771, 15.269], [0.961, 1.925, 17.292], [7.55, 0.734, 14.797], [6.643, 2.041, 15.562], [0.705, 5.506, 17.254], [2.928, 4.63, 13.254], [4.916, 7.312, 17.246]]}, "run_times": ["melt and quench of 2 cells with the learned potential PET-MAD, 64 runs (162 atoms): 2,732 to 5,122 s each on 4 vCPUs (AMD EPYC, Intel Xeon).", "r²SCAN relaxation, 128 runs (162 atoms): 128 to 1,038 s each on 16 vCPUs (AMD EPYC, Intel Xeon).", "HSE06 single point, 4 runs (162 atoms): 562 to 957 s each on 16 vCPUs (AMD EPYC, Intel Xeon)."]}